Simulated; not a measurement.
{"title": "A matched pair for the selective deposition of HfO₂: HfI₄, with no inhibitor, on Cu(111) and on HfO₂", "precursor": "HfI₄ [hafnium tetraiodide]", "series": ["Selective deposition: each precursor, with no inhibitor, on two surfaces. The first is bare Cu(111), and the second is amorphous HfO₂ with 6.7 OH per nm²", "Selective deposition: HfI₄ [hafnium tetraiodide], with no inhibitor, on two surfaces. The first is bare Cu(111), and the second is each member in turn"], "method": "Plane-wave PAW DFT, on periodic slabs. Learned potentials quenched any glass and proposed the poses and paths, and r²SCAN+rVV10 refined the lowest, so it gives the structures, bond lengths and charges. The other functionals' energies are single points on those structures, with hybrids only where the slab has a gap. A lower pose or path may exist, and only a few sorts of first reaction were searched.", "known_errors": "Such calculations failed our test of whether they predict a measured selectivity. A kinetic rule, which we fixed beforehand, turned their energies into a call of growth on one surface, on the other, or with no selectivity. It was right for 22 of 50 published cases (44%), where always saying “no selectivity” is right for 25. Of the 25 selective cases it got 6 and had 3 backwards, and it called 9 of the other 25 selective. Where all the functionals agreed it was right for 19 of 38. On 24 further cases it got 11, as does that same guess. This tests the slabs, the energies and that rule together, and says nothing of any one energy's accuracy. The simpler comparisons of rates that are given here weren't tested themselves, and neither they nor the methods' agreement should be read as a forecast of whether or where a film grows. Each surface is one small, ideal patch, which is taken to stay as it is. A rate is that of the most reactive site that was found, however scarce, so a face with few such sites can seem as reactive as one with many. Steps, grain boundaries, dirt, later reactions, the precursor's decomposition in the gas and the growth of nuclei are left out, so a ratio of first steps' rates isn't a film's selectivity. This method's transition states missed our check against measurements: r²SCAN+rVV10 put 18 of 19, mostly of small molecules on silicon and metals, lower against the gas than experiments do, and was off by 0.38 eV on average (76% of their mean size, or 3.7 decades in a rate at 250 °C), and rev-vdW-DF2 by 0.30 eV (59%). A second check judged r²SCAN+rVV10's mean errors by pass marks that we fixed beforehand. Its measurements are mostly of small molecules, and its desorptions mostly of weakly bound ones, near 200 K. The 55 free-energy barriers to desorption from metals were 22% off, mostly too high, which passes, but is no better than guessing one value for all (rev-vdW-DF2 was 30% off, mostly too low, and misses). Without Au and Ag r²SCAN+rVV10's error is 32%, which would miss. The 31 on bare oxides and graphite were 18% off, which passes (rev-vdW-DF2 was 29% off, and misses). The 20 prefactors of desorption were 1.5 decades off, mostly too high, which only just passes, but is no better than guessing one value for all. The 16 free-energy barriers to a first reaction on metals were 26% off, mostly too low, which misses (rev-vdW-DF2 was 26% off, mostly too low, and misses). The 14 free-energy barriers to a layer's decomposition on metals were 51% off, mostly too high, which misses, and is no better than guessing one value for all (rev-vdW-DF2 was 50% off, and misses). The worst was four times too high, in a perfect layer that left its fragments no free site, and 3 more layers gave no value. The 10 chances that a precursor reacts at a collision were 4.2 decades off, too high in 8, which misses, and is no better than guessing one value for all (rev-vdW-DF2 was 4.0 decades off, too high in 8, and misses). About half of those references are our estimates from the dose that saturates a face, whereas the calculation is for its best site. The 12 chances that H₂ or CH₄ reacts at a collision with a metal were 1.6 decades off, too high in 12, which passes (rev-vdW-DF2 was 1.0 decades off, too high in 10, and passes). The 43 full layers' densities were 27% off, which misses. On metals the outcome was right for 42 of 43 molecules that react on heating, and 18 of 27 that leave whole, which misses. Another 5 of its slowest cases hadn't ended. No rate was checked for a precursor of Mo, Ru or Hf, on a native oxide, or for any precursor on a layer.", "definitions": "Energies are electronic ones, in eV, with no zero-point term. A binding energy, a top and a reaction energy count from the surface and the molecule apart, and are negative where they lie lower. A reaction's top is its highest saddle, or what stands in for one, and its products may lie higher still. Its barrier is that top above the whole molecule's bound state, as it's given. No barrier was searched between that state and the gas or a path's start, so the desorption barrier is taken as the binding's size. A reaction's values are those of the site where its path was followed, and its product may lie lower at another. A table of the fastest reaction's rates takes each method's own fastest at each temperature. A star marks what is bound to the surface, and ·H a molecule or ligand that has taken up a hydrogen.", "rates": {"about": "Rates are by transition-state theory, from each named method's energies on r²SCAN+rVV10's structures, with a value for each temperature. The spread is the range of the methods' logarithms. rev-vdW-DF2 and optB88-vdW are close kin, so their agreement shows little. Gases are ideal, with their translation, rigid rotation, symmetry number and spin. Calculated vibrations are r²SCAN+rVV10's harmonic ones, of the whole molecule and of the surface's light atoms that it engages. A small imaginary one counts as real, and any under 50 cm⁻¹ is raised to that. Estimated vibrations come from a rule of ours, which turns a gas's rigid motions into soft vibrations and is fitted to calculated ones, so their prefactors are only typical ones. On 919 calculated states, most of them outside that fit, it misses the free energy's thermal part by 12% on average (about 13-fold in a rate at 280 °C), and by far more with bulky ligands, so it's shifted to match a like calculated state where there is one. Every site is taken to cover 0.2 nm², to match the calculated one, to ignore its neighbours and to trap each molecule that strikes it while it's empty. Desorption follows from that by detailed balance. “At once” marks a constant over kT/h, about 10¹³ s⁻¹, where this theory fails and no spread is given. A reaction's rate is how fast an unreacted site is converted for good, if that were its only reaction. A product can fall back until its by-product leaves, or until a further step uses it up, which is assumed to take a second. Only the time that a site spends unreacted is counted, so a rate can exceed that step's. The rate includes the wait for a molecule, so it can't exceed the collisions, and methods that all reach that limit may still differ on the barrier. Tunnelling, other conformers and a weakly bound molecule's free gliding are left out, so the spread isn't the whole error. These are single steps on an ideal face, and not rates of growth.", "celsius": [150, 250, 350], "pressures_Pa": {"precursor": 10}}, "surfaces": {"Cu(111)": {"is": "bare Cu(111)", "work_function_eV": {"r²SCAN+rVV10": 4.93}}, "HfO₂": {"is": "amorphous HfO₂ with 6.7 OH per nm²", "note": "This is one patch of 1.2 nm² of one glass, whose sites differ from each other and from other patches'.", "slab's_band_edges_from_the_vacuum_eV": {"r²SCAN+rVV10": {"highest_filled": -5.69, "lowest_empty": -1.4}, "HSE06-D3(BJ)": {"highest_filled": -6.39, "lowest_empty": -1.07}}}}, "precursor_on_the_clean_surfaces": {"Cu(111)": {"cell": "0.88 nm², 64 atoms before the gas, 4×4 k-points and 510 eV", "whole_molecule": {"held_by": "7 bonds between its Hf and the face's Cu and 8 bonds between its I and the face's Cu", "shortest_distances_Å": {"its Hf to the face's Cu": 2.39, "its I to the face's Cu": 2.74}, "its_most_stretched_bond": "Hf–I, by 10%", "bader_charge_of_the_bound_molecule_e": -0.05, "binding_energy_eV": {"r²SCAN+rVV10": -2.83, "rev-vdW-DF2": -2.14, "optB88-vdW": -2.1, "spread": "0.73 eV (26%)"}, "vibrations": "calculated", "desorption": {"log10_prefactor_per_second_at_250_C": 17.4, "log10_rate_constant_per_second": {"r²SCAN+rVV10": [-15.0, -8.8, -4.6], "rev-vdW-DF2": [-6.8, -2.1, 1.0], "optB88-vdW": [-6.3, -1.8, 1.3], "spread": [8.7, 7.0, 5.9]}}}, "fastest_reaction_by_r²SCAN+rVV10_at_250_C": {"equation": "HfI₄ → HfI₃* + I*", "doubts": ["Some of these results are doubtful; see the notes after them."], "sort": "scission of its Hf–I bond", "lengths_at_its_top_Å": {"Hf–I, parting": 3.89}, "bader_charge_of_the_gas's_atoms_at_its_end_e": 0.03, "barrier_eV": {"r²SCAN+rVV10": 0.2, "rev-vdW-DF2": 0.16, "optB88-vdW": 0.14, "spread": "0.06 eV (30%)"}, "top_eV": {"r²SCAN+rVV10": -2.63, "rev-vdW-DF2": -1.97, "optB88-vdW": -1.96, "spread": "0.67 eV (25%)"}, "reaction_energy_eV": {"r²SCAN+rVV10": -2.74, "rev-vdW-DF2": -2.12, "optB88-vdW": -2.14, "spread": "0.62 eV (23%)"}, "vibrations": "calculated", "log10_prefactor_per_second_at_250_C": 12.3, "notes_on_the_results": {"doubts": ["By r²SCAN+rVV10 at 250 °C its product mostly falls back, so its rate rests on the assumed further step, and would be higher if that is quicker, as when its parts move apart on the metal or one of them desorbs."]}}, "log10_rate_of_the_fastest_reaction_per_site_per_second": {"r²SCAN+rVV10": [-0.8, -0.6, -0.4], "rev-vdW-DF2": [0.0, 0.1, 0.1], "optB88-vdW": [0.8, 0.7, 0.6], "spread": [1.6, 1.3, 1.0]}}, "HfO₂": {"cell": "1.19 nm², 105 atoms before the gas, 1×1 k-points and 540 eV", "whole_molecule": {"held_by": "2 bonds between its Hf and the face's O, 1 bond between its I and the face's Hf and 1 hydrogen bond between its I and the face's H", "shortest_distances_Å": {"its Hf to the face's O": 2.12, "its I to the face's Hf": 3.34, "its I to the face's H": 2.65}, "its_most_stretched_bond": "Hf–I, by 9%", "bader_charge_of_the_bound_molecule_e": -0.06, "binding_energy_eV": {"r²SCAN+rVV10": -2.93, "rev-vdW-DF2": -2.4, "optB88-vdW": -2.66, "HSE06-D3(BJ)": -3.43, "ωB97M-V": -3.24, "spread": "1.03 eV (35%)"}, "vibrations": "calculated", "desorption": {"log10_prefactor_per_second_at_250_C": 18.2, "log10_rate_constant_per_second": {"r²SCAN+rVV10": [-15.3, -8.9, -4.6], "rev-vdW-DF2": [-9.0, -3.8, -0.3], "optB88-vdW": [-12.1, -6.3, -2.4], "HSE06-D3(BJ)": [-21.3, -13.7, -8.6], "ωB97M-V": [-19.0, -11.9, -7.1], "spread": [12.3, 9.9, 8.3]}}}, "fastest_reaction_by_r²SCAN+rVV10_at_250_C": {"equation": "O–H* + HfI₄ → O–HfI₃* + HI", "sort": "exchange of its I with the face's O–H", "lengths_at_its_top_Å": {"O–H, parting": 1.58, "H–I, forming": 1.71, "Hf–O, forming": 1.9}, "barrier_eV": {"r²SCAN+rVV10": 0.79, "rev-vdW-DF2": 0.67, "optB88-vdW": 0.68, "HSE06-D3(BJ)": 0.82, "ωB97M-V": 0.98, "spread": "0.31 eV (39%)"}, "top_eV": {"r²SCAN+rVV10": -2.14, "rev-vdW-DF2": -1.73, "optB88-vdW": -1.98, "HSE06-D3(BJ)": -2.61, "ωB97M-V": -2.26, "spread": "0.88 eV (41%)"}, "reaction_energy_with_the_by_product_in_the_gas_eV": {"r²SCAN+rVV10": -1.89, "rev-vdW-DF2": -1.6, "optB88-vdW": -1.78, "HSE06-D3(BJ)": -2.25, "ωB97M-V": -2.11, "spread": "0.65 eV (34%)"}, "desorption_barrier_of_the_by_product_eV": {"r²SCAN+rVV10": 0.52, "rev-vdW-DF2": 0.42, "optB88-vdW": 0.55, "HSE06-D3(BJ)": 0.69, "ωB97M-V": 0.59, "spread": "0.27 eV (52%)"}, "vibrations": "calculated and estimated", "log10_prefactor_per_second_at_250_C": 12.4}, "log10_rate_of_the_fastest_reaction_per_site_per_second": {"r²SCAN+rVV10": [3.8, 3.9, 3.9], "rev-vdW-DF2": [4.0, 3.9, 3.9], "optB88-vdW": [4.0, 3.9, 3.9], "HSE06-D3(BJ)": [2.7, 3.9, 3.9], "ωB97M-V": [2.3, 3.8, 3.9], "spread": [1.7, 0.1, 0.0]}, "other_reactions": [{"equation": "HfI₄ → HfI₃* + I*", "r²SCAN+rVV10": {"top_eV": -2.25, "reaction_energy_eV": -2.54}, "notes_on_the_results": {"doubts": ["At 250 °C its product mostly falls back."]}}]}}, "comparison": {"about": "These are calculated steps on ideal slabs, and no forecast of whether or where a film grows, even where the methods agree. A rule that we built on such steps called 22 of 50 published cases of selective deposition rightly (44%), where always saying “no selectivity” gets 25. What follows comes from the same states as the rates above. The precursor's uptake is how often an empty site gains it for at least a second. Where the bound molecule stays that long, every collision is assumed to count, less any that a calculated saddle before that state turns back. Otherwise it's the collisions times the chance of its likeliest reaction that leaves its central atom there. It has a range where a product can fall back or carry that atom off, or where the whole molecule, if it ignored its neighbours, would fill most sites but leaves within a second, as the further step that uses that state up takes a second or no time. Where r²SCAN+rVV10 has a by-product leave within that second, its calculated exit is the further step, and gives no range.", "log10_of_the_precursor's_uptake_on_Cu(111)_over_that_on_HfO₂": {"r²SCAN+rVV10": [0.0, 0.0, 0.0], "rev-vdW-DF2": [0.0, 0.0, -0.9], "optB88-vdW": [0.0, 0.0, -0.8], "spread": [0.0, 0.0, 0.9]}, "at_250_C": "By r²SCAN+rVV10, on Cu(111) the precursor binds by 2.8 eV and stays, and is assumed to be taken up at every collision, which is an upper limit, as any barrier on its way in is left out. On HfO₂ the precursor binds by 2.9 eV and stays, and is assumed to be taken up at every collision, which is an upper limit, as any barrier on its way in is left out. Its calculated uptake is within tenfold on the two by all 3 methods. It's over 1 s⁻¹ on both by all 3 methods."}, "run_times": {"about": "Measured hours of all the calculations that this pair draws on, most of which other records share. A card is a GPU.", "programs": ["dft", "dft", "PET-MAD-S 1.6.0", "simple-dftd3 1.7"], "r²SCAN+rVV10": {"core_hours": 126.26, "card_hours": 0.07}, "rev-vdW-DF2": {"core_hours": 12.52}, "optB88-vdW": {"core_hours": 13.77}, "HSE06-D3(BJ)": {"core_hours": 0.07, "card_hours": 0.09}, "ωB97M-V": {"core_hours": 0.18, "card_hours": 0.2}, "searches, and other runs": {"core_hours": 73.67, "card_hours": 0.06}}}